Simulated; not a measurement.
{"formula": "CaZr2TeO8", "space_group": "Cmmm", "property": "point defect", "of": {"defect": "Te on Zr's site"}, "method": {"name": "r²SCAN supercell at one k-point, searched from several starting structures in PBEsol, corrected for its size, and set against HSE06's band edges", "program": "VASP 6.6.1, with our DFT code for the band edges and the permittivity, and pydefect 0.10.1 for the correction"}, "notes": ["Charges from +2 to 0 were calculated, in a supercell of 48 atoms whose images lie 9.5 Å apart. There, at one mean-value k-point, away from Γ, VASP relaxed eleven defect structures with PBEsol, and then, with r²SCAN, the best at each charge that the defect held. A relaxation stops, often at its first step in the second functional, once it is predicted to gain under 4 meV more in the first or 8 meV in the second, and that gain is counted. One that runs out of steps may have up to 50 meV left. The size correction (after Kumagai and Oba) uses a static permittivity of 15.9 to 19.2 by axis.", "The remaining notes are on the crystal's structure and ground state.", "The gap in r²SCAN is typically 20 to 30% too narrow, by our tests."], "caution": "Some of these results are doubtful; see the notes after them.", "structure": {"cell": {"a": 6.759, "b": 6.889, "c": 6.605}, "sites": [["Ca", "2a", 0, 0, 0], ["Zr", "4l", 0, 0.5, 0.2442], ["Te", "2d", 0, 0, 0.5], ["O", "4i", 0, 0.3204, 0], ["O", "4j", 0, 0.285, 0.5], ["O", "8o", 0.195, 0, 0.2894]], "relaxed_in": "r²SCAN", "starting_structure": "a calculated one from the Alexandria database"}, "values": {"host_band_gap_eV": 3.94, "stable_charges": [2, 0], "further_charges_may_be_stable": true, "transition_levels": [{"charges": "+2/0", "above_valence_band_eV": 2.14, "below_conduction_band_eV": 1.79}], "formation_energy_with_fermi_level_at_valence_band_top_eV": {"+2": -3.57, "+1": -1.04, "0": 0.72}, "formation_energy_with_fermi_level_in_mid_gap_eV": 0.37, "growth_for_these_energies": {"favours_the_defect": "most", "chemical_potentials_from_elements_at_0_K_eV": {"Te": -1.13, "Zr": -9.03}, "in_equilibrium_with": ["the phases into which the crystal would decompose, in its place", "O₂ gas at 1000 K and 1 bar", "solid CaZrTeO₆ from our own calculations", "solid CaTe₂O₅ from the Materials Project"]}, "opposite_growth": {"chemical_potentials_from_elements_at_0_K_eV": {"Te": -1.3, "Zr": -9.03}, "in_equilibrium_with": ["the phases into which the crystal would decompose, in its place", "O₂ gas at 1000 K and 1 bar", "solid ZrO₂ from the Materials Project", "solid CaZrTeO₆ from our own calculations", "solid Ca₅Te₃O₁₄ from the Materials Project"], "adds_to_formation_energy_eV": 0.17}, "capture_of_a_carrier": {"charge_before": 1, "captures": "electron", "zero_phonon_line_eV": 2.18, "relaxation_energy_eV": 1.11, "mean_phonon_energy_meV": 64, "huang_rhys_factor": 17.3, "classical_barrier_to_nonradiative_capture_eV": 0.25, "emission_peak_if_radiative_eV": 1.06, "emission_width_at_300_K_eV": 0.69}}, "ground_state": {"method": "r²SCAN", "program": "our DFT code", "energy_above_hull_meV_per_atom": 63, "magnetic_order": "none"}, "notes_on_the_results": {"notes": ["Aligned by the mean electrostatic potential, HSE06's valence-band top lies 0.80 eV below r²SCAN's, and its conduction-band bottom 0.34 eV above r²SCAN's, whose gap is 2.80 eV with the supercell's settings. These values leave out spin–orbit coupling, which hardly changes the ground state's gap. Unless it is said below, a deep level stays put while those edges move, so its depth changes by that edge's shift.", "The level (+2/0) takes more than one electron at once (negative U), and there the charge +1 lies 0.38 eV higher.", "At a charge of +2, it has 6 O at 1.91 to 1.99 Å, where Zr had 6 O at 2.03 to 2.25 Å. At a charge of 0, it has 4 O at 1.97 to 2.15 Å, where Zr had 6 O at 2.03 to 2.25 Å (of which 2 O are now 2.48 Å away).", "These energies put the crystal 63 meV per atom above its competing phases of other formulas, so it is taken as level with them, which narrows the chemical potentials' range or fixes them.", "At a charge of +1 the defect can capture an electron from the conduction-band bottom, which frees 2.18 eV. The atoms then move, by 2.5 amu^½ Å in mass-weighted distance, and give 1.11 eV to phonons, so the emission peaks at 1.06 eV. Of that relaxation, 0.35 eV is the correction for the cell's size, mostly for the ions' polarisation beyond it. The motion and its forces are only those within the cell. By the forces that set off that motion, the phonons' mean energy is 64 meV, and so the Huang–Rhys factor is 17. That makes the band 0.63 eV wide at half its height in the cold, and 0.69 eV at 300 K. The two states' parabolas cross 0.25 eV up, which is the classical barrier to capture without light. Any error in HSE06's gap passes into these energies. This capture is at the level (+1/0), 1.76 eV above the valence-band top and 2.18 eV below the conduction-band bottom. That isn't among the levels above, since the state at a charge of +1 misses being stable by 0.38 eV where it comes nearest. In that state, with one unpaired electron and 67% of the atoms' spin on one Te and four O, it has 6 O at 1.96 to 2.21 Å, where Zr had 6 O at 2.03 to 2.25 Å. Stiff modes rule the phonons' mean energy, so the Huang–Rhys factor is a lower bound. The electron is taken from its band's edge, though by this method it first traps itself in this crystal, by 0.45 eV, which would lower the zero-phonon line by as much. In our tests in GaN, this method's emission peaks were 0.15 to 0.9 eV too low.", "No run was made at a negative charge, since the search stops where PBEsol shows no level of the defect's own for more electrons, so such a state isn't ruled out.", "O₂ is taken as no richer than at 1000 K and 1 bar, and all else is at 0 K. With the Fermi level less than 1.78 eV above the valence-band top its energy is below zero, so it would form until it had pushed the Fermi level back. No growth is in equilibrium with so unstable a crystal. Its own atoms' chemical potentials are on average 0.06 eV higher than those that are used, and one element's may be many times that, which would shift the formation energies, but not the levels.", "Only the nearest neighbours are listed, so longer bonds may be left out. HSE06 often makes so wide a gap too narrow, by a few tenths of an eV or, in the widest, by over 2 eV, so levels may lie further from one edge or both than is given, and one just inside the true gap may be missed. The edges' error also passes into the formation energies of charged states, and of those with a shallow or localised carrier."], "on_the_method": {"known_error": "This sort of defect wasn't checked systematically, but donors' levels deeper than 0.1 eV were 0.4 eV from measured ones on average, and anion vacancies' 0.6 eV; formation energies were 0.5 eV off for Schottky and Frenkel pairs, nearly all in halides, and a like calculation of neutral oxygen vacancies was 0.8 eV off."}}, "run_times": {"this_property": ["Our DFT code, r²SCAN single point (12 atoms, 72 k-points): 8 s on 4 vCPUs (Intel Xeon).", "Our DFT code, HSE06 single point (12 atoms, 64 k-points): 36 s on 16 vCPUs (Intel Xeon).", "Our DFT code, r²SCAN single point with band energies (12 atoms, 108 k-points, bands at 4 k-points): 10 s on 4 vCPUs (Intel Xeon).", "Our DFT code, r²SCAN DFPT Γ-point phonons, permittivity and Born charges with their ground state (12 atoms, 72 k-points, further k-points of its own for the field's response): 27 s on 16 vCPUs (AMD EPYC).", "pydefect, finite-size charge corrections, 9 runs: 2 to 3 s each on 4 vCPUs (AMD EPYC), summing to 23 s.", "Its runs, timed or not, include those on the perfect crystal, and any on an element, but not those behind its hull of competing phases."]}}